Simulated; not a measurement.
{"film": "amorphous SiBCN with 8% H", "guest": "Au", "charge": "+1", "method": "Plane-wave PAW DFT in our DFT code, at Γ, in fixed periodic cells with one added atom of the guest. Many starts were proposed by a learned potential, and r²SCAN found every structure here, with a cutoff of 330 eV, coarse grids and a held total spin. Energies are single points at those structures, with a free spin and the program's search for lower electronic states, in r²SCAN, r²SCAN+rVV10 and PBEsol at 570 eV, and in HSE06 and DD-PBE0 at 510 eV. (The cutoffs are smooth, and the program's warnings quote their upper ends, 10% higher.) Another method may prefer another site, spin or path than r²SCAN's. DD-PBE0 is PBE0 with 1/ε∞ of exact exchange, here 0.27. A full shell with a wide gap was tested for a magnetic state only in r²SCAN. There is no spin–orbit coupling, and no thermal or zero-point term. A cell's highest filled and lowest empty Kohn–Sham levels are given where they lie at the guest, shifted for its images, which can put them outside the gap.", "cells": "The film is modelled by 5 periodic cells, with no surface, which were chosen from 12 for a low energy and a wide gap. Each was built from chosen groups, with no dangling bond, by Wooten, Winer and Weaire's bond switching on our own rough springs, at a chosen 2.3 g/cm³, so its chemistry is assumed, and a deposited film has more defects. The learned potential PET-MAD-S 1.6 then relaxed each, with or without a brief anneal, and kept whichever of 20 or more local disturbances lowered it, and r²SCAN+rVV10 relaxed it to zero stress. This record uses 3 of them. Once relaxed, the first has a threefold Si, a twofold B and two threefold C, and the second a twofold N.", "check_against_measurements": "This film and charge haven't been checked. In the method's main check, which it missed, singly charged ions' barriers in SiO₂ and As₂Se₃ were about a quarter too low. Six looser comparisons were from 56% too low to 31% too high, and four disputed or doubtful measurements were missed by factors of 2 to 9.", "known_errors": "Cells' barriers scatter by a median 21% of their mean. A missed chain leaves a barrier too high, and a missed site too low. Searched twice as hard from another seed, 11 barriers under 2.8 eV moved by a mean of 7% (37% at worst). Higher ones are usually too high: 11 moved by a mean of 12% (39% at worst), mostly downwards. The RPA, at r²SCAN's structures, differed from 113 full shells' barriers by a mean of 4%, and VASP's r²SCAN from 14 barriers by 1%. In cells four times as large, 9 barriers at charge +1 moved by a mean of 1.4%, and 3 other saddles weren't found again. Real films have rarer and deeper traps, and other defects, than a few small cells do.", "film_alone": {"atoms_in_a_cell": {"Si": 28, "B": 24, "N": 54, "C": 8, "H": 10}, "density_g_per_cm3": 2.4, "r²SCAN_permittivity_at_Γ_as_a_median_of_three_cells": {"static": 6.78, "optical": 3.76}, "gap_at_Γ_eV": {"r²SCAN": 2.57, "r²SCAN+rVV10": 2.55, "PBEsol": 2.1, "HSE06": 3.32, "DD-PBE0": 4.23}, "flaws_summed_over_these_cells": {"Si with 3 bonds": 1, "Si with 5 bonds": 1, "B with 2 bonds": 1, "N with 4 bonds": 4, "C with 3 bonds": 2, "N with 2 bonds": 1, "B with 4 bonds": 2}}, "definitions": "A cell's barrier is the highest top on the lowest chain of hops found that takes the guest from its lowest site to a site at least 10 Å away, and counts from the lowest site. The search, in r²SCAN, pulled the guest from the low sites in many directions, ran elastic bands between some of them, converged the saddles that mattered, and relaxed to both sides of each. The other methods were run only at the first site and r²SCAN's one or two highest tops, so they can miss their own highest. It's that atom's own barrier, with no field and no other defect. The charge is the whole cell's, and the barrier has no correction for its images. The film's strain energy is that of its atoms as they stand, with the guest taken away, over the untouched film. Its lasting change compares the last site with the first, each emptied and relaxed. Two of the film's atoms count as bonded up to 0.33 Å over their covalent radii's sum, unless both are Si, Ge, B or P and they share two or more N, O or C neighbours. A bond is listed as broken or made only if their distance also changes by over 0.5 Å, and a metal's contacts with metals, Si or Ge aren't listed.", "methods_spread_percent_of_r²SCAN's": 5, "methods_agree_on_the_cells'_order": true, "by_cell": {"cell 1": {"search": "4 paths that a learned potential proposed, 1051 pulls (356 of them drawing together atoms of the film that had lost a bond) and 22 bands met 264 sites and 54 converged saddles, in 40,330 force calls, of which the last 14,130 gained little or nothing.", "r²SCAN": {"lowest_site": {"film's_bonds_changed": {"broken": {"Si–N": 3, "Si–C": 2, "B–C": 1}, "made": {"Si–C": 1, "Si–N": 3, "B–N": 1, "C–N": 1}}, "neighbours_Å": "N 2.23, N 2.25, Si 2.26, Si 2.33, C 2.35", "guest's_Bader_charge_e": -0.75, "cell's_moment_μB": 0, "film's_strain_energy_eV": 2.99, "atoms_within_3.6_Å_of_the_guest_xyz": "N -0.17 -1.45 -1.68; N 0.71 -1.74 1.24; Si 0.60 1.44 -1.63; Si 1.91 1.15 0.67; C -2.28 0.19 0.53; B -2.50 -1.32 0.52; B 1.36 -1.08 2.38; B 1.08 -1.97 -1.95; N 1.69 2.37 -0.76; N -2.24 0.55 1.98; N 2.31 -0.07 2.01; B -0.34 -2.75 1.35; B 1.74 -2.53 0.47; Si -1.23 -2.67 -1.31; N -0.61 2.92 1.42; H 3.23 0.03 -0.85; N 1.40 0.69 -2.97; N 2.02 -2.53 -0.94; Si -3.13 1.20 -0.80; N -2.68 -2.14 -0.66; N -0.60 1.91 -2.88; N -0.62 -3.53 0.17"}, "highest_top": {"distance_from_the_lowest_site_Å": 2.8, "film's_bonds_changed_since_then": {"broken": {"Si–N": 2, "C–N": 1}, "made": {"Si–N": 2, "Si–C": 1}}, "neighbours_Å": "N 2.05, C 2.14, B 2.19, Si 2.48, N 2.65, B 2.74", "guest's_Bader_charge_e": 0.03, "cell's_moment_μB": 0, "lowest_empty_level": {"over_the_film's_valence_edge_eV": 1.55, "share_on_the_guest": 0.1}, "film's_strain_energy_eV": 1.76, "atoms_within_3.6_Å_of_the_guest_xyz": "N 1.61 -0.80 1.00; C -2.07 0.49 0.27; B -1.72 0.74 -1.13; Si 1.98 1.37 0.60; Si 0.39 -2.16 1.31; N 1.00 2.39 -0.56; N -1.00 -1.54 2.03; B 1.71 1.56 -1.47; Si -1.51 1.58 1.78; Si -2.38 -1.22 1.09; N 1.41 0.56 -2.46; N -1.34 1.06 -2.40; N 0.05 -2.95 -0.33; B 2.72 -1.50 0.43; N 2.94 1.10 -0.75; C -0.60 0.77 3.26; N -0.73 3.09 1.24; Si 2.91 -0.13 -1.88; B -0.97 -0.70 3.28; C 2.79 -1.78 -1.13; Si 0.06 0.72 -3.44; N -2.46 -2.55 -0.03; Si -0.22 3.57 -0.38; Si 1.37 -2.94 -1.55"}, "hops": [{"top_eV": 2.08, "neighbours_at_the_top_Å": "C 2.04, Si 2.30, Si 2.53", "next_site_eV": 1.57, "neighbours_there_Å": "C 2.10, Si 2.31, Si 2.51, N 2.65", "guest_moves_Å": 1.4, "film's_largest_move_Å": 1.3, "lesser_sites_passed": 1}, {"top_eV": 2.59, "neighbours_at_the_top_Å": "C 1.94, N 2.12, Si 2.32, Si 2.35", "next_site_eV": 2.27, "neighbours_there_Å": "C 2.02, N 2.13, B 2.35, N 2.66, Si 2.73, Si 2.77", "guest_moves_Å": 0.6, "film's_largest_move_Å": 1.0, "lesser_sites_passed": 4}, {"top_eV": 2.59, "neighbours_at_the_top_Å": "C 2.02, N 2.15, Si 2.49, Si 2.92", "next_site_eV": 1.39, "neighbours_there_Å": "N 2.04, C 2.09, Si 2.31, N 2.47, Si 2.66", "guest_moves_Å": 1.1, "film's_largest_move_Å": 0.9, "lesser_sites_passed": 1}, {"top_eV": 3.69, "neighbours_at_the_top_Å": "N 2.05, C 2.14, B 2.19, Si 2.48, N 2.65, B 2.74", "next_site_eV": 3.19, "neighbours_there_Å": "B 2.10, N 2.23, C 2.31, Si 2.62, N 2.67", "guest_moves_Å": 3.6, "film's_largest_move_Å": 0.7, "lesser_sites_passed": 1}, {"top_eV": 3.48, "neighbours_at_the_top_Å": "B 2.19, N 2.21", "next_site_eV": 2.65, "neighbours_there_Å": "N 2.20, B 2.40, N 2.43", "guest_moves_Å": 3.1, "film's_largest_move_Å": 0.8, "lesser_sites_passed": 2}, {"top_eV": 3.42, "neighbours_at_the_top_Å": "N 2.16, N 2.27, B 2.32, N 2.40, N 2.52, B 2.65", "next_site_eV": 3.16, "neighbours_there_Å": "N 2.10, N 2.13, B 2.17, B 2.35, N 2.50", "guest_moves_Å": 3.2, "film's_largest_move_Å": 0.9, "lesser_sites_passed": 2}], "film's_bonds_changed_at_the_end": {"broken": {"Si–N": 2, "C–N": 1}, "made": {"Si–N": 3, "Si–C": 1, "B–N": 1}}, "lasting_change_in_the_film_eV": -1.87}}, "cell 2": {"search": "5 paths that a learned potential proposed, 311 pulls (24 of them drawing together atoms of the film that had lost a bond) and 14 bands met 108 sites and 41 converged saddles, in 12,935 force calls, of which the last 3,654 gained little or nothing.", "r²SCAN": {"lowest_site": {"film's_bonds_changed": {"broken": {"Si–C": 1, "B–C": 1, "B–N": 1}, "made": {"B–N": 2, "C–N": 1}}, "neighbours_Å": "Si 2.30, N 2.31", "guest's_Bader_charge_e": -0.65, "cell's_moment_μB": 0, "film's_strain_energy_eV": -0.01, "atoms_within_3.6_Å_of_the_guest_xyz": "Si -0.16 -1.48 1.75; N -0.14 2.14 -0.85; H 1.94 -0.71 -1.35; Si -1.60 2.20 0.18; H 0.60 2.73 -0.46; N -1.61 1.59 1.80; B -0.70 1.02 2.83; N 1.47 -2.04 1.87; N 2.95 -0.60 -1.32; B -2.76 0.58 -1.77; B -2.62 -2.00 0.94; C -3.13 1.33 -0.42; C -1.42 -2.77 1.50; C -0.73 -0.46 3.37; N -2.93 -0.86 1.74; Si -0.63 2.51 -2.47"}, "highest_top": {"distance_from_the_lowest_site_Å": 9.5, "film's_bonds_changed_since_then": {"made": {"Si–N": 1}}, "neighbours_Å": "none (the nearest is H at 2.34)", "guest's_Bader_charge_e": -0.61, "cell's_moment_μB": 0, "highest_filled_level": {"over_the_film's_valence_edge_eV": 0.72, "share_on_the_guest": 0.56}, "film's_strain_energy_eV": 1.88, "atoms_within_3.6_Å_of_the_guest_xyz": "H 1.30 -1.90 -0.44; H -0.61 1.31 2.24; N -2.02 -0.02 -2.22; B -2.26 -1.32 -1.49; N 1.53 -2.71 0.15; Si -0.54 -0.15 -3.22; N -2.36 2.11 -0.83; N 0.88 0.84 -3.13; N 0.68 -1.58 2.88; N -0.13 1.45 3.14; Si 1.91 -2.27 1.79; B -2.88 1.10 -1.71; H -3.23 -1.48 0.36"}, "hops": [{"top_eV": 2.0, "neighbours_at_the_top_Å": "H 2.22", "next_site_eV": 1.64, "neighbours_there_Å": "B 2.20", "guest_moves_Å": 3.1, "film's_largest_move_Å": 0.5}, {"top_eV": 2.12, "top_is": "a site with next to no barrier beside it", "neighbours_at_the_top_Å": "H 2.09, H 2.27, B 2.28, B 2.29", "next_site_eV": 0.88, "neighbours_there_Å": "N 2.14, Si 2.23", "guest_moves_Å": 3.5, "film's_largest_move_Å": 0.8, "lesser_sites_passed": 1}, {"top_eV": 2.47, "neighbours_at_the_top_Å": "Si 2.92", "next_site_eV": 1.42, "neighbours_there_Å": "Si 2.44", "guest_moves_Å": 4.6, "film's_largest_move_Å": 1.0, "lesser_sites_passed": 1}, {"top_eV": 2.5, "neighbours_at_the_top_Å": "none (the nearest is H at 2.34)", "next_site_eV": 1.98, "neighbours_there_Å": "B 2.12", "guest_moves_Å": 3.0, "film's_largest_move_Å": 0.7}], "film's_bonds_changed_at_the_end": {"made": {"Si–N": 1}}, "lasting_change_in_the_film_eV": 0.19}}, "cell 3": {"search": "234 pulls and 11 bands met 57 sites and 16 converged saddles, in 5,198 force calls, of which the last 3,711 gained little or nothing.", "r²SCAN": {"lowest_site": {"film's_bonds_changed": "none", "neighbours_Å": "N 2.07, N 2.08, H 2.25, B 2.31, B 2.75", "guest's_Bader_charge_e": 0.33, "cell's_moment_μB": 0, "film's_strain_energy_eV": 0.68, "atoms_within_3.6_Å_of_the_guest_xyz": "N -1.58 1.08 0.79; N 0.86 -1.74 -0.74; H -1.00 0.47 -1.96; B -0.26 -2.29 0.10; B 1.68 1.90 1.06; N -0.48 0.98 -2.68; N -2.76 -0.33 -1.06; B -1.13 -1.68 2.26; N -2.34 -1.15 1.63; B -2.55 0.29 1.71; N -0.11 -2.68 1.56; Si -2.76 1.33 -0.52; Si -0.95 2.39 1.78; B 2.27 -2.12 -0.39; N 2.23 2.23 -0.23; N 2.51 0.95 1.81; Si -2.90 -1.75 0.01; C -1.60 -2.99 -0.25; Si 0.56 -2.38 -2.42; B 1.58 2.79 -1.41; C 0.77 2.95 1.83"}, "highest_top": {"distance_from_the_lowest_site_Å": 10.0, "film's_bonds_changed_since_then": "none", "neighbours_Å": "B 2.26, N 2.44, N 2.46, B 2.68", "guest's_Bader_charge_e": 0.35, "cell's_moment_μB": 0, "lowest_empty_level": {"over_the_film's_valence_edge_eV": 0.53, "share_on_the_guest": 0.4}, "film's_strain_energy_eV": 0.68, "atoms_within_3.6_Å_of_the_guest_xyz": "B -0.55 -1.68 1.41; N 2.18 -0.49 -0.99; N 1.70 0.50 1.71; H 1.92 -1.47 -1.00; B -2.57 -0.35 0.69; N -2.48 -0.91 -0.68; N -1.91 -1.15 1.68; H 0.58 -1.51 -2.36; N -0.49 -2.80 0.46; Si 2.93 0.26 0.44; H -2.78 -0.31 -1.46; H -0.11 2.68 1.74; B 1.43 -0.50 2.85; C 0.44 -1.71 2.70; N 2.81 1.94 0.04; N -3.24 0.83 1.03; B 2.77 0.11 -2.24; Si 2.20 2.35 1.57"}, "hops": [{"top_eV": 0.92, "neighbours_at_the_top_Å": "N 2.12, N 2.34, N 2.47", "next_site_eV": 0.27, "neighbours_there_Å": "N 2.06, N 2.25, N 2.42, B 2.56", "guest_moves_Å": 3.3, "film's_largest_move_Å": 0.7, "lesser_sites_passed": 1}, {"top_eV": 0.95, "neighbours_at_the_top_Å": "N 2.17, Si 2.38, C 2.51, N 2.57", "next_site_eV": 0.52, "neighbours_there_Å": "N 2.19, N 2.26, B 2.47, Si 2.50", "guest_moves_Å": 3.4, "film's_largest_move_Å": 0.3, "lesser_sites_passed": 2}, {"top_eV": 0.76, "neighbours_at_the_top_Å": "N 2.22, N 2.39, Si 2.60", "next_site_eV": 0.3, "neighbours_there_Å": "N 2.05, N 2.17", "guest_moves_Å": 2.5, "film's_largest_move_Å": 0.7, "lesser_sites_passed": 2}, {"top_eV": 0.81, "neighbours_at_the_top_Å": "N 2.08, N 2.53", "next_site_eV": 0.21, "neighbours_there_Å": "N 2.15, N 2.27", "guest_moves_Å": 1.7, "film's_largest_move_Å": 1.7}, {"top_eV": 0.74, "neighbours_at_the_top_Å": "N 2.13, N 2.22", "next_site_eV": 0.31, "neighbours_there_Å": "N 2.11, N 2.20, B 2.46", "guest_moves_Å": 1.9, "film's_largest_move_Å": 0.7, "lesser_sites_passed": 1}, {"top_eV": 1.02, "neighbours_at_the_top_Å": "B 2.26, N 2.44, N 2.46, B 2.68", "next_site_eV": 0.41, "neighbours_there_Å": "H 2.13, N 2.16, N 2.20, B 2.62", "guest_moves_Å": 3.6, "film's_largest_move_Å": 1.1}], "film's_bonds_changed_at_the_end": "none", "lasting_change_in_the_film_eV": 0.0}}}, "doubts": ["Some of these results are doubtful; see the notes after them."], "notes_on_the_results": {"doubts": ["At the lowest site in cell 1, the guest binds to or undoes a flaw of the cell's own (C with 3 bonds, Si with 3 bonds, Si with 5 bonds), which may hold some of the charge, and may be rarer in a real film.", "At the lowest site in cell 2, the guest binds to or undoes a flaw of the cell's own (N with 2 bonds), which may hold some of the charge, and may be rarer in a real film."]}, "run_times": ["further relaxations at one charge, in r²SCAN at the searches' cutoff, in our DFT code, 3 runs (125 atoms): 72 to 91 s each on one H100.", "a stretch of the search for hops, in r²SCAN at the searches' cutoff, in our DFT code, 6 runs (125 atoms): 380 to 2,462 s each on one H100.", "searches for saddles and their ends with a learned potential, and not DFT, 4 runs (125 atoms): 146 to 323 s each on one shared H100.", "saddles from proposed paths, in r²SCAN at the searches' cutoff, in our DFT code, 2 runs (125 atoms): 103 to 119 s each on one H100.", "single points in r²SCAN, with the search for lower states, in our DFT code, 11 runs (124 to 125 atoms): 132 to 672 s each on 8 vCPUs (AMD EPYC 9755).", "single points in r²SCAN, then r²SCAN+rVV10, then PBEsol, with the search for lower states, in our DFT code, 8 runs (125 atoms): 108 to 220 s each on 8 vCPUs (AMD EPYC 9755).", "single points in HSE06, then DD-PBE0, with the search for lower states, in our DFT code, 8 runs (125 atoms): 15 to 36 s each on one H100.", "relaxations of the film with the guest taken out, in r²SCAN at the searches' cutoff, in our DFT code, 3 runs (124 atoms): 219 to 358 s each on 4 vCPUs (AMD EPYC 9755)."]}